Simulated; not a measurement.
{"formula": "NdGaO3", "space_group": "Pnma", "property": "the electronic and static permittivities, Born charges and optical vibrations at Γ", "method": {"name": "the dielectric response, starting from the crystal as relaxed in PBEsol", "program": "our DFT code", "run_in": "PBEsol", "as_run": ["Our DFT code calculated the response to a field and the vibrations at Γ by perturbation theory in PBEsol, for the relaxed crystal."], "by_quantity": ["birefringence: PBEsol, of the electrons alone, at long wavelengths; in size", "refractive index: PBEsol, of the electrons alone, at long wavelengths"], "in_general": "Perturbation theory gives the electronic permittivity and, except in most magnets, the Born charges. Where it can't take the ground state's functional, another stands in. Harmonic vibrations give the ions' part. Against measurements, r²SCAN's electronic permittivity was typically 5% off (HSE06's 2%), at worst 31% high or 66% low, and the top frequency 3%. Across 120 crystals, r²SCAN's static permittivity was typically 4% off below 20, and 21% above. Our DFT code gives the electrons' response and force constants. A repeat uses VASP. Our own scripts take slopes where runs give only forces or Berry phases, impose symmetry and sum rules, find the modes, and apply Gonze and Lee's formulas.", "caveats": ["Our PAW files hold the 4f electrons of Nd in the core, as those of a trivalent ion, so its 4f moments and levels are left out unless a method treats that shell by name."]}, "notes": ["Our DFT code calculated the response to a field and the vibrations at Γ by perturbation theory in PBEsol, for the relaxed crystal."], "structure": {"cell": {"a": 5.53, "b": 7.703, "c": 5.411}, "sites": [["Nd", "4c", 0.0497, 0.25, 0.4876], ["Ga", "4a", 0, 0, 0], ["O", "4c", 0.4804, 0.25, 0.5839], ["O", "8d", 0.2089, 0.545, 0.7099]], "relaxed_in": "PBEsol", "starting_structure": "a measured one from the Crystallography Open Database"}, "values": {"electronic_permittivity": 4.89, "static_permittivity": 20.7, "refractive_index": 2.21, "birefringence": 0.041, "lowest_optical_vibration_at_Γ_in_cm⁻¹": 93, "highest_vibration_at_Γ_without_the_longitudinal_shift_in_cm⁻¹": 668, "highest_vibration_at_Γ_with_the_longitudinal_shift_in_cm⁻¹": 668}, "notes_on_the_results": {"notes": ["Electronic permittivity ε∞, with the ions held: 4.89 along a, 4.79 along b and 4.97 along c, with a mean of 4.89. Well below the gap and above the vibrations, the mean gives a refractive index of 2.210, and the birefringence is 0.041.", "Born charges in e, as means over directions: Nd +4.06, Ga +3.35, O1 −2.47 (principal values −2.70, −2.67 and −2.04), O2 −2.47 (principal values −2.77, −2.40 and −2.23).", "Static permittivity, with the ions free and the cell held: 20.6 along a, 20.0 along b and 21.5 along c, with a mean of 20.7. Of the 15.8 that the ions add to the mean, 2.27 comes from the vibration at 287 cm⁻¹ (kinetic energy 54% Ga and 38% O), 1.90 from that at 262 cm⁻¹ (56% Ga and 44% O) and 1.61 from that at 273 cm⁻¹ (60% O and 35% Ga). The lowest vibration that adds 0.1 or more is at 117 cm⁻¹ (76% Nd and 21% Ga), and adds 0.12. The polar vibrations' mean frequency, weighted by what each adds and taken over inverse squares, is 242 cm⁻¹.", "Optical vibrations at Γ, without the longitudinal shift, run from 93 to 668 cm⁻¹, and number 57. The lowest one's kinetic energy is 86% Nd, and the highest one's 100% O. With the field that a long polar wave brings, the polar vibrations reach 628 cm⁻¹ at most, so the highest frequency is still the 668 of one that isn't polar."]}, "run_times": {"this_calculation": ["Our DFT code, PBEsol DFPT Γ-point phonons, permittivity and Born charges with their ground state (20 atoms, 36 k-points, 144-point k-mesh for the field's response in a reduced basis): 4.0 min on 16 vCPUs (AMD EPYC)."]}}